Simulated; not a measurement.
{"formula": "SrGeO3", "space_group": "Pm-3m", "property": "the elastic constants, and the bulk, shear and Young's moduli", "method": {"name": "small strains, starting from the crystal as relaxed in r²SCAN+D4", "program": "our DFT code", "run_in": "r²SCAN+D4", "as_run": ["Our DFT code strained the relaxed crystal, in r²SCAN+D4."], "in_general": "The cell is strained slightly along each independent direction, its atoms are relaxed, and the elastic constants are read from the stresses, in the ground state's own method and magnetic order. The moduli are Hill's means for a dense polycrystal at 0 K. They say how a perfect crystal gives at first, and nothing of when it yields or breaks. Our DFT code, VASP or ABINIT gives the forces and stresses, and our own scripts fit the constants to them. Outside our DFT code they also relax the atoms, and they correct VASP's stress for its cutoff."}, "notes": ["Our DFT code strained the relaxed crystal, in r²SCAN+D4."], "structure": {"cell": {"a": 3.795}, "sites": [["Sr", "1a", 0, 0, 0], ["Ge", "1b", 0.5, 0.5, 0.5], ["O", "3c", 0, 0.5, 0.5]], "relaxed_in": "r²SCAN+D4", "starting_structure": "a measured one from the Crystallography Open Database"}, "values": {"bulk_modulus_in_GPa": 196, "shear_modulus_in_GPa": 139, "Young's_modulus_in_GPa": 337}, "notes_on_the_results": {"notes": ["Elastic constants in GPa (atoms relaxed under strains of about 1%): C₁₁ = 339, C₁₂ = 125, C₄₄ = 165.", "A polycrystal, by Hill's mean: bulk modulus 196 GPa, shear modulus 139 GPa, Young's modulus 337 GPa, Poisson's ratio 0.21.", "A scan of these strained cells with the program dftd4 found no sharp step in D4."]}, "run_times": {"this_calculation": ["Our DFT code, r²SCAN+D4 relaxation in a fixed cell for the elastic constants, 3 runs (5 atoms, 500 k-points, 1 step): 4 to 6 s each on 4 vCPUs (AMD EPYC), summing to 16 s.", "dftd4, D4 dispersion coefficients under strain (5 atoms): 1 s on 4 vCPUs (Intel Xeon).", "Together these used 68 vCPU-seconds."]}}